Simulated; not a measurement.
{"formula": "FeGeAsO", "space_group": "Pmc2_1", "property": "orbital make-up of the electronic states", "method": {"name": "r²SCAN, with Löwdin's projections of the states", "program": "our DFT code", "known_error": "In our tests on 61 crystals, our DFT code and VASP agreed within 0.05 eV on a centre and 1 point on a share nine times in ten, but another choice of orbitals often changes a share by 10 to 60% of itself, and typically moves a centre by 0.1 eV, or by 0.3 for an early metal's d and 0.7 for a metal's p."}, "notes": ["Our DFT code projects the states on free atoms' orbitals, made orthogonal by Löwdin's method, and our own script averages over energy, so counts and shares are approximate.", "A shell's centre is the mean energy of the middle 80% of its filled states, over all its element's atoms, and its marks are the means around their 10% and 90% points. Its count includes its share of the bonds, so a formally empty shell has one too.", "What a shell has below the lowest energy that is counted, as in the 2s bands of N, O and F, is left out, so its count can be short.", "Energies are from the Fermi level, and states are counted down to −12 eV, or −17 for Ge 4s and As 4s. A shell may have gaps between its marks, so its centre is a mean and needn't be a level. Weight in a distant band can pull a mark far out, and the centre too.", "Densities of states are of both spins, and are converged to about 5%, except beside narrow peaks and in dips. Those at the Fermi level are averaged over about 0.1 eV, so beside a steep edge they take in its tail.", "The rest of the states lies in shells that aren't named, such as most elements' outer s, or in no orbital, as between the atoms. Most metals' empty p shells aren't projected on, so their neighbours' counts and shares take in part of that weight.", "The remaining notes are on the crystal's structure and ground state.", "r²SCAN can give a metal moments that are too large, or that the real one lacks, and can choose the wrong order."], "caution": "The crystal's structure or ground state is in some doubt; see the notes after the results.", "values": {"filled_shells": {"Fe 3d": {"electrons_per_atom": 6.4, "centre_eV": -3.41, "lower_mark_eV": -5.8, "upper_mark_eV": -0.8}, "Ge 4s": {"electrons_per_atom": 1.5, "centre_eV": -7.73, "lower_mark_eV": -12.3, "upper_mark_eV": -1.1}, "Ge 4p": {"electrons_per_atom": 1.7, "centre_eV": -4.37, "lower_mark_eV": -8.7, "upper_mark_eV": -0.9}, "As 4s": {"electrons_per_atom": 1.6, "centre_eV": -11.46, "lower_mark_eV": -12.8, "upper_mark_eV": -6.4}, "As 4p": {"electrons_per_atom": 3.8, "centre_eV": -3.4, "lower_mark_eV": -6.7, "upper_mark_eV": -1.2}, "O 2p": {"electrons_per_atom": 4.9, "centre_eV": -5.64, "lower_mark_eV": -8.0, "upper_mark_eV": -2.5}}, "states_at_the_fermi_level_per_eV_per_atom": 0.27, "mean_states_per_eV_per_atom_in_ranges_from_the_fermi_level": {"−1.5 to 0 eV": 0.4, "−0.3 to 0 eV": 0.29, "0 to 0.3 eV": 0.26, "0 to 1.5 eV": 0.63}, "shares_at_the_fermi_level_percent": {"Fe 3d": 53, "Ge 4p": 16, "As 4p": 12, "Ge 4s": 8, "O 2p": 7, "As 4s": 1, "the rest": 4}, "states_at_the_fermi_level_per_eV_per_atom_of_its_element": {"Fe 3d": 0.57, "Ge 4s": 0.089, "Ge 4p": 0.17, "As 4s": 0.01, "As 4p": 0.13, "O 2p": 0.075}}, "structure": {"cell": {"a": 3.892, "b": 5.976, "c": 5.807}, "sites": [["Fe", "2a", 0, 0.1368, 0], ["Ge", "2b", 0.5, 0.2805, 0.3945], ["As", "2b", 0.5, 0.3018, 0.8279], ["O", "2a", 0, 0.169, 0.344]], "relaxed_in": "r²SCAN", "starting_structure": "a calculated one from the Open Quantum Materials Database"}, "ground_state": {"method": "r²SCAN", "program": "our DFT code", "energy_above_hull_meV_per_atom": 398, "magnetic_order": "antiferromagnetic"}, "notes_on_the_results": {"notes": ["Within 1.5 eV of the Fermi level the density of states, per eV and atom and averaged over about 0.1 eV, is highest (0.97) at +1.05 eV. It stays above half of that from +0.43 to +1.43 eV. Within 1.5 eV of the Fermi level it is lowest (0.21) at −0.95 eV.", "The remaining notes are on the crystal's structure and ground state.", "Started from a learned potential's guess instead, DFT relaxes the crystal into another form, with space group Pmc2_1 and 16.50 Å³ per atom, which is 16 meV per atom lower, and which the energy above the hull doesn't count."]}, "run_times": {"this_property": ["Our DFT code, r²SCAN single point with density of states (16 atoms, 180 k-points, 1,188-point k-mesh for the density of states, spin-polarised): 1.8 min on 16 vCPUs (AMD EPYC)."]}}